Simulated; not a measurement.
{"formula": "Sc2MgCu2", "space_group": "P4/mbm", "property": "electric field gradients and quadrupole couplings", "method": {"name": "r²SCAN", "program": "dft", "known_error": "In our tests on 74 crystals, 83 quadrupole couplings of various elements lay typically 10% from the measured ones, and within 25% four times in five, though small ones can be far off."}, "notes": ["The gradients are for atoms at rest. Vzz is the tensor's principal value of largest size. A coupling is the size of eQVzz/h, for the isotope's tabulated quadrupole moment Q (Stone, IAEA, INDC(NDS)-0833, 2021)."], "caution": "Some of these results are doubtful; see the notes after them.", "values": {"sites": {"Sc": {"Vzz_1e21_V_per_m2": 1.76, "asymmetry": 0.77, "isotope": "45Sc", "quadrupole_coupling_size_MHz": 9.37, "highest_NQR_line_MHz": 1.88}, "Mg": {"Vzz_1e21_V_per_m2": 1.8, "asymmetry": 0.0, "isotope": "25Mg", "quadrupole_coupling_size_MHz": 8.68, "highest_NQR_line_MHz": 2.6}, "Cu": {"Vzz_1e21_V_per_m2": 3.88, "asymmetry": 0.91, "Vzz_axis": "along c", "isotope": "63Cu", "quadrupole_coupling_size_MHz": 20.6, "highest_NQR_line_MHz": 11.6}}}, "structure": {"cell": {"a": 7.389, "c": 3.336}, "sites": [["Sc", "4g", 0.164, 0.664, 0], ["Mg", "2b", 0, 0, 0.5], ["Cu", "4h", 0.3737, 0.8737, 0.5]], "relaxed_in": "r²SCAN", "starting_structure": "a calculated one from the Open Quantum Materials Database"}, "ground_state": {"method": "r²SCAN", "program": "dft", "energy_above_hull_meV_per_atom": 0, "magnetic_order": "none"}, "notes_on_the_results": {"notes": ["By Löwdin's projections, Cu's d orbitals hold 9.70 electrons, and dxy + dx²−y² − (dxz + dyz)/2 − dz² is 0.00, with z along the axis of Vzz. These counts move charge from anions to cations, so they compare only between sites with like neighbours, and to about 0.03 electron. A positive imbalance makes Vzz more positive, but uneven p orbitals, which aren't counted, often outweigh it.", "At Sc and Mg, a coarser mesh of k-points may change the gradient by up to a quarter, or by 0.04 × 10²¹ V/m² where it is small.", "Where the asymmetry is near 1, Vzz's sign and axis say little."]}, "run_times": {"this_property": ["r²SCAN single point with electric field gradients (10 atoms, 2,160 k-points): 17 s on 16 vCPUs (AMD EPYC).", "r²SCAN single point with electric field gradients (10 atoms, 936 k-points): 33 s on 4 vCPUs (AMD EPYC).", "r²SCAN single point (10 atoms, 500 k-points): 28 s on 4 vCPUs (AMD EPYC).", "Together these used 8.6 vCPU-minutes."]}}